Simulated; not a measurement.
{"formula": "BaGd2ZnO5", "space_group": "Pnma", "property": "orbital make-up of the electronic states", "method": {"name": "r²SCAN, with Löwdin's projections of the states", "program": "our DFT code", "known_error": "In our tests on 61 crystals, our DFT code and VASP agreed within 0.05 eV on a centre and 1 point on a share nine times in ten, but another choice of orbitals often changes a share by 10 to 60% of itself, and typically moves a centre by 0.1 eV, or by 0.3 for an early metal's d and 0.7 for a metal's p."}, "notes": ["Our DFT code projects the states on free atoms' orbitals, made orthogonal by Löwdin's method, and our own script averages over energy, so counts and shares are approximate.", "A shell's centre is the mean energy of the middle 80% of its filled states, over all its element's atoms, and its marks are the means around their 10% and 90% points. Its count includes its share of the bonds, so a formally empty shell has one too.", "What a shell has below the lowest energy that is counted, as in the 2s bands of N, O and F, is left out, so its count can be short.", "In our tests against measurement (in arXiv:1505.05245 and arXiv:2007.11150), r²SCAN put the d states of Zn and Cd 1.6 to 3.2 eV too high.", "r²SCAN puts Gd's filled 4f states about 3 eV too high, and its empty ones too low.", "Energies are from the valence-band top, and states are counted down to −12 eV, or −17 for Ba 5p and Zn 3d. A shell may have gaps between its marks, so its centre is a mean and needn't be a level. Weight in a distant band can pull a mark far out, and the centre too.", "The shares of the highest filled and the lowest empty state are means over any states that are degenerate with them. Those within 0.3 eV can differ, since a flatter band nearby can outweigh that state.", "The rest of the states lies in shells that aren't named, such as most elements' outer s, or in no orbital, as between the atoms. Most metals' empty p shells aren't projected on, so their neighbours' counts and shares take in part of that weight.", "The empty d shell of Ba is projected on for the shares, and not for the counts.", "The d shells of Ba and Gd are wide enough to take in part of the neighbours' states, so their weight in the filled states can be too high.", "These states are calculated without spin–orbit coupling, which would split Ba 5p and Gd 4f.", "The remaining notes are on the crystal's structure and ground state.", "The gap in r²SCAN is typically 20 to 30% too narrow, by our tests.", "r²SCAN can choose the wrong magnetic order, or give one to a crystal that really has none."], "caution": "The crystal's structure or ground state is in some doubt; see the notes after the results.", "values": {"filled_shells": {"Ba 5p": {"electrons_per_atom": 5.9, "centre_eV": -11.5, "lower_mark_eV": -11.7, "upper_mark_eV": -10.9}, "Gd 5d": {"electrons_per_atom": 1.3, "centre_eV": -2.78, "lower_mark_eV": -4.8, "upper_mark_eV": -1.3}, "Gd 4f": {"electrons_per_atom": 7.1, "centre_eV": -2.56, "lower_mark_eV": -2.9, "upper_mark_eV": -1.8}, "Zn 3d": {"electrons_per_atom": 9.9, "centre_eV": -5.13, "lower_mark_eV": -5.4, "upper_mark_eV": -2.8}, "O 2p": {"electrons_per_atom": 5.1, "centre_eV": -2.05, "lower_mark_eV": -4.2, "upper_mark_eV": -0.7}}, "shares_within_0.3_eV_of_the_valence_band_top_percent": {"O 2p": 80, "Zn 3d": 11, "Gd 4f": 5, "Gd 5d": 1, "the rest": 2}, "shares_within_0.3_eV_of_the_conduction_band_bottom_percent": {"Gd 5d": 42, "Ba 5d": 21, "Gd 4f": 11, "O 2p": 11, "Zn 3d": 1, "the rest": 15}, "shares_of_the_highest_filled_state_percent": {"O 2p": 81, "Zn 3d": 12, "Gd 4f": 5, "the rest": 2}, "shares_of_the_lowest_empty_state_percent": {"Gd 5d": 37, "Ba 5d": 14, "O 2p": 9, "Gd 4f": 8, "Zn 3d": 1, "the rest": 31}}, "structure": {"cell": {"a": 12.468, "b": 5.768, "c": 7.15}, "sites": [["Ba", "4c", 0.0998, 0.25, 0.0764], ["Gd", "4c", 0.2075, 0.25, 0.6189], ["Gd", "4c", 0.4254, 0.25, 0.8987], ["Zn", "4c", 0.3498, 0.25, 0.3087], ["O", "4c", 0.4006, 0.25, 0.5699], ["O", "8d", 0.0654, 0.5049, 0.668], ["O", "8d", 0.2248, 0.0035, 0.3551]], "relaxed_in": "r²SCAN", "starting_structure": "a measured one from the Crystallography Open Database"}, "ground_state": {"method": "r²SCAN", "program": "our DFT code", "energy_above_hull_meV_per_atom": 0, "magnetic_order": "antiferromagnetic", "kind_of_order_is_decided_in_this_method": false}, "notes_on_the_results": {"notes": ["The highest energy at which Ba 5p holds most of the states is −11.18 eV, and the next band begins 5.60 eV above that.", "The remaining notes are on the crystal's structure and ground state.", "The magnetic order is undecided, since the lowest states are too close to rank with confidence."]}, "run_times": {"this_property": ["Our DFT code, r²SCAN single point with density of states, 2 runs (36 atoms, 60 k-points, 400-point k-mesh for the density of states, spin-polarised): 9.2 to 10 min each on 16 vCPUs (AMD EPYC).", "Of these, the runs added for the analysis of the shells (methods run: r²SCAN) used 2.5 vCPU-hours.", "Of these, the runs added for the analysis of the band edges (methods run: r²SCAN) used 2.7 vCPU-hours.", "A calculation may also rest on runs that weren't added for it."]}}